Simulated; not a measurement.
{"formula": "Ge3Cl5F", "space_group": "Cm", "property": "relaxed structure and formation energy", "method": {"name": "r²SCAN+rVV10", "program": "dft", "known_error": "On crystals of molecules or chains in our tests, it missed measured formation enthalpies by 0.07 eV per atom and volumes by 3% on average. Its competing phases and elements may have used any of our builds. Put on one zero, their energies agreed within 0.13 meV per atom in nine of ten, but about one magnetic run in fifty ended in another state."}, "notes": ["The hull is built from a list of measured and predicted phases of these elements, in the same method. Most of those were relaxed by a learned potential and then loosely by DFT, which in a few left the potential's cell as it was.", "A label such as Ge1 counts that element's sites, in the structure's order.", "The formation energy is relative to diamond Ge, Cl₂ molecules and F₂ molecules.", "Our list of phases has no other structure of this formula, so none was compared.", "The gap of a halide in r²SCAN+rVV10 is typically 25 to 35% too narrow, by our tests."], "caution": "Some of these results are doubtful; see the notes after them.", "values": {"formation_energy_eV_per_atom": -1.101, "energy_above_hull_meV_per_atom": 71, "cohesive_energy_eV_per_atom": 3.28, "band_gap_eV": 3.24, "gap_is_direct": false, "least_direct_gap_eV": 3.34, "density_g_per_cm3": 2.95, "volume_Å3_per_atom": 25.91, "magnetic_order": "none", "dimensions_of_bonding": 1, "is_polar": true, "nearest_neighbours_Å": {"Ge–F": 1.79, "Ge–Cl": 2.26}, "neighbours": {"Ge1": "3 Cl (2 at 2.33 and 1 at 2.40 Å) [GeCl₃ trigonal pyramid]", "Ge2": "5 Cl at 2.26 to 2.91 Å", "Ge3": "4 Cl (2 at 2.33, 1 at 2.51 and 1 at 2.93 Å) [GeCl₄, with angles of 90, 91, 95 and 173°]", "Ge4 and Ge6": "1 F at 1.79 to 1.92 Å and 3 Cl (1 at 2.29 to 2.47 and 2 at 2.70 to 2.79 Å) [GeFCl₃, all to one side, with angles of 85 to 163°; more Cl from 3.17 Å]", "Ge5": "1 F at 2.05 Å and 2 Cl at 2.33 Å [GeFCl₂, with angles of 88 and 90°]", "Cl1": "2 Ge at 2.40 and 2.51 Å (101° apart)", "Cl2, Cl4, Cl5, Cl6 and Cl7": "2 Ge (1 at 2.26 to 2.33 and 1 at 2.70 to 2.93 Å) (127 to 145° apart)", "Cl3": "2 Ge at 2.47 and 2.51 Å (143° apart)", "F1": "1 Ge at 1.79 Å", "F2": "2 Ge at 1.92 and 2.05 Å (143° apart)"}, "shortest_distances_of_other_pairs_Å": {"Ge–Ge": 3.49}, "lowest_mixture_of_other_formulas": [{"formula": "GeCl4", "space_group": "P2_1/c", "share_of_atoms": 0.694, "formation_energy_eV_per_atom": -1.155, "structure_is_from": "the Materials Project"}, {"formula": "Ge3F8", "space_group": "P2_1/c", "share_of_atoms": 0.153, "formation_energy_eV_per_atom": -2.425, "structure_is_from": "the Materials Project"}, {"formula": "Ge", "share_of_atoms": 0.153}], "energy_above_that_mixture_meV_per_atom": 71}, "structure": {"cell": {"a": 11.068, "b": 8.655, "c": 9.799, "beta": 96.52}, "sites": [["Ge", "2a", 0, 0, 0], ["Ge", "2a", 0.0723, 0, 0.6328], ["Ge", "2a", 0.3696, 0, 0.3024], ["Ge", "2a", 0.471, 0, 0.8474], ["Ge", "2a", 0.7075, 0, 0.5862], ["Ge", "2a", 0.7704, 0, 0.2167], ["Cl", "2a", 0.1741, 0, 0.8749], ["Cl", "2a", 0.2584, 0, 0.5596], ["Cl", "2a", 0.4913, 0, 0.101], ["Cl", "2a", 0.9529, 0, 0.3521], ["Cl", "4b", 0.0575, 0.3104, 0.5805], ["Cl", "4b", 0.234, 0.192, 0.2154], ["Cl", "4b", 0.4017, 0.3085, 0.8627], ["F", "2a", 0.6335, 0, 0.8586], ["F", "2a", 0.6837, 0, 0.376]], "relaxed_in": "r²SCAN+rVV10", "before_relaxation": {"source": "a calculated one from the Alexandria database", "space_group": "Cm", "cell": {"a": 12.993, "b": 8.854, "c": 9.778, "beta": 98.38}, "sites": [["Ge", "2a", 0, 0, 0], ["Ge", "2a", 0.0665, 0, 0.5946], ["Ge", "2a", 0.3304, 0, 0.3124], ["Ge", "2a", 0.4217, 0, 0.8816], ["Ge", "2a", 0.6562, 0, 0.6581], ["Ge", "2a", 0.7345, 0, 0.2721], ["Cl", "2a", 0.1364, 0, 0.8401], ["Cl", "2a", 0.2377, 0, 0.5504], ["Cl", "2a", 0.4684, 0, 0.1252], ["Cl", "2a", 0.9134, 0, 0.2912], ["Cl", "4b", 0.0431, 0.3073, 0.5585], ["Cl", "4b", 0.2207, 0.1908, 0.2085], ["Cl", "4b", 0.3977, 0.3107, 0.8755], ["F", "2a", 0.5607, 0, 0.8485], ["F", "2a", 0.7344, 0, 0.4689]]}}, "notes_on_the_results": {"notes": ["DFT reaches this structure both by itself and after a learned potential has taken the relaxation's first steps. No distortion of lower symmetry was looked for, except any that an order of spins or orbitals brings, so the crystal may be unstable against one.", "The crystal's relaxation moved far from the starting structure.", "Through its 2 to 5 Cl and 0 to 1 F, each Ge shares corners with 3 to 5 Ge (Ge–Cl/F–Ge 101 to 145°).", "The strongest bonds, judged by their lengths, form chains, and the shortest contact between those is Ge–Cl at 2.79 Å.", "No moments survive from a start with parallel spins.", "The band gap is indirect, from the zone-boundary point k = (1, 0, 0) to the zone-boundary point k = (0.5, 0.5, 0). The least direct gap lies at a point near k = (0.26, 0.53, 0.07). Here k is in the reciprocal axes of the conventional cell."]}, "run_times": {"relaxation_and_ground_state": ["The learned potential PET-MAD, first guess at the structure, which DFT may not use (18 atoms): 18 s on 4 vCPUs (AMD EPYC).", "r²SCAN+rVV10 single point, 2 runs (18 atoms, 18 k-points, spin-polarised): 17 to 20 s each on 16 vCPUs (Intel Xeon).", "r²SCAN+rVV10 relaxation, 5 runs (18 atoms): from 7 s (16 k-points, 2 steps) to 56 s (18 k-points, 15 steps) on 16 vCPUs, summing to 2.1 min.", "r²SCAN+rVV10 single point with band energies, 4 runs (18 atoms, 24 k-points): from 15 s (bands at 34 k-points) to 20 s (bands at 33 k-points) on 16 vCPUs (Intel Xeon), summing to 70 s.", "Together these used 64 vCPU-minutes."]}}